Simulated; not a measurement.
{"formula": "Sr2PtGa10", "space_group": "I4/mmm", "property": "electric field gradients and quadrupole couplings", "method": {"name": "r²SCAN", "program": "dft", "known_error": "These runs use's own PAW data, which differ from the ground state's."}, "notes": ["The gradients are for atoms at rest. Vzz is the tensor's principal value of largest size. A coupling is the size of eQVzz/h, for the isotope's tabulated quadrupole moment Q (Stone, IAEA, INDC(NDS)-0833, 2021). A site's number counts its element's sites in the structure's order.", "Spin–orbit coupling is left out, which can move the gradients at and beside Pt. In our tests it moved some heavy elements' by next to nothing, and Bi's in Bi₂Se₃ by over half.", "We haven't compared a gradient at Pt with measurement, so the known error doesn't cover it."], "caution": "Some of these results are doubtful; see the notes after them.", "structure": {"cell": {"a": 4.386, "c": 27.009}, "sites": [["Sr", "4e", 0, 0, 0.1469], ["Pt", "2a", 0, 0, 0], ["Ga", "4d", 0, 0.5, 0.25], ["Ga", "4e", 0, 0, 0.3032], ["Ga", "4e", 0, 0, 0.3958], ["Ga", "8g", 0, 0.5, 0.0507]], "relaxed_in": "r²SCAN", "starting_structure": "a guess, made by putting other elements into another crystal's structure, and relaxing or resizing it with learned potentials"}, "values": {"sites": {"Sr": {"Vzz_1e21_V_per_m2": 2.43, "asymmetry": 0.0, "isotope": "87Sr", "quadrupole_coupling_size_MHz": 17.9, "highest_NQR_line_MHz": 2.99}, "Pt": {"Vzz_1e21_V_per_m2": 4.04, "asymmetry": 0.0, "Vzz_axis": "along c"}, "Ga1": {"Vzz_1e21_V_per_m2": -5.9, "asymmetry": 0.0, "isotope": "69Ga", "quadrupole_coupling_size_MHz": 24.4, "highest_NQR_line_MHz": 12.2}, "Ga2": {"Vzz_1e21_V_per_m2": -2.23, "asymmetry": 0.0, "isotope": "69Ga", "quadrupole_coupling_size_MHz": 9.2, "highest_NQR_line_MHz": 4.6}, "Ga3": {"Vzz_1e21_V_per_m2": -1.54, "asymmetry": 0.0, "isotope": "69Ga", "quadrupole_coupling_size_MHz": 6.36, "highest_NQR_line_MHz": 3.18}, "Ga4": {"Vzz_1e21_V_per_m2": 6.75, "asymmetry": 0.11, "isotope": "69Ga", "quadrupole_coupling_size_MHz": 27.9, "highest_NQR_line_MHz": 14.0}}}, "ground_state": {"method": "r²SCAN", "program": "dft", "energy_above_hull_meV_per_atom": 0, "magnetic_order": "none"}, "notes_on_the_results": {"notes": ["By Löwdin's projections in the DFT code, Pt's d orbitals hold 8.98 electrons, and dxy + dx²−y² − (dxz + dyz)/2 − dz² is −0.06, with z along the axis of Vzz. These counts move charge from anions to cations, so they compare only between sites with like neighbours, and to about 0.03 electron. A positive imbalance makes Vzz more positive, but uneven p orbitals, which aren't counted, often outweigh it.", "The gradient at Pt is what is left of large parts that cancel.", "At Sr, Ga1, Ga2, Ga3 and Ga4, a coarser mesh of k-points may change the gradient by up to a quarter, or by 0.04 × 10²¹ V/m² where it is small."]}, "run_times": {"this_property": ["r²SCAN single point with electric field gradients (13 atoms, 800 k-points): 55 s on 4 vCPUs (Intel Xeon).", "r²SCAN single point with electric field gradients on a coarser k-mesh as a check (13 atoms, 400 k-points): 55 s on 4 vCPUs (Intel Xeon).", "r²SCAN single point (13 atoms, 400 k-points): 34 s on 4 vCPUs (AMD EPYC).", "Together these used 9.6 vCPU-minutes."]}}